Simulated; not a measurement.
{"formula": "VSbO4", "space_group": "I4_1md", "property": "quasiparticle band gap", "method": {"name": "G₀W₀ from HSE06, without phonons or spin–orbit coupling, but for the values that name the coupling", "program": "VASP 6.6.1", "known_error": "In our tests on 15 magnetic insulators of 3d metals, G₀W₀ from HSE06 was within 0.45 eV of the measured gap, mostly an optical one, in five of divalent manganese, and 0.8 to 1.8 eV too wide in the others, but in one more, which r²SCAN leaves nearly without a gap, it was 1.1 eV too narrow."}, "notes": ["The least direct gap is taken within one spin.", "HSE06 can hold up moments and open a false gap in a compound that is really a metal, as many with one d electron or a mixed valence are.", "VASP gives the quasiparticle levels, in the ground state's magnetic order, and our own scripts extrapolate them in k-points and basis and interpolate them between k-points.", "Coordinates of k are in the reciprocal axes of the conventional cell.", "The remaining notes are on the crystal's structure and ground state.", "r²SCAN can choose the wrong magnetic order, or give one to a crystal that really has none."], "caution": "The crystal's structure or ground state is in some doubt; see the notes after the results.", "structure": {"cell": {"a": 6.517, "c": 6.215}, "sites": [["V", "4a", 0, 0, 0], ["Sb", "4a", 0, 0, 0.4862], ["O", "8b", 0, 0.1923, 0.7371], ["O", "8b", 0, 0.1983, 0.2463]], "relaxed_in": "r²SCAN", "starting_structure": "a calculated one from the Materials Project"}, "values": {"band_gap_eV": 2.14, "gap_type": "between opposite spins", "valence_top_at": "zone-boundary point k = (1, 0, 0)", "conduction_bottom_at": "Γ", "least_direct_gap_eV": 2.75, "least_direct_gap_at": "Γ", "numerical_error_eV": 0.13, "band_gap_with_spin_orbit_eV": 2.14, "band_gap_in_HSE06_eV": 1.72, "distance_between_the_two_spins'_valence_tops_eV": 2.11, "distance_between_the_two_spins'_conduction_bottoms_eV": 0.27, "quasiparticle_weight_at_valence_top": 0.75, "quasiparticle_weight_at_conduction_bottom": 0.82}, "ground_state": {"method": "r²SCAN", "program": "our DFT code", "energy_above_hull_meV_per_atom": 0, "band_gap_eV": 0.12, "band_gap_with_spin_orbit_eV": 0.13, "magnetic_order": "ferromagnetic"}, "notes_on_the_results": {"notes": ["The valence top is in the majority spin, and the conduction bottom in the other.", "The valence top of the majority spin lies 2.11 eV above the other spin's, and the conduction bottom of the minority spin lies 0.27 eV below the other spin's. The two bottoms lie 0.26 eV apart in r²SCAN and 0.25 eV apart in HSE06.", "By their charge within the atoms' spheres, the states at the top are 70% V d and 19% O p, and those at the bottom 32% Sb s, 18% O s and 17% O p. Those at the other spin's bottom are 29% Sb s, 22% O p and 16% O s. At the k-points that were calculated, the lowest empty level with 35% or more of its charge in d orbitals lies 1.12 eV above the bottom. It has 81% in them, with most on V. In HSE06 that margin is 1.03 eV. In these runs HSE06's own gap is 1.72 eV. The electrons' permittivity ε∞, in the RPA on HSE06's orbitals, is 4.2 on the finest mesh. The quasiparticles' weights Z are 0.75 at the top and 0.82 at the bottom.", "Convergence: meshes of 4 and 8 k-points, with the screening and the empty bands cut off at 100 eV, put the two edge states 1.98 eV apart. Extrapolating the mesh changes that by −0.03 eV, and extrapolating the basis by +0.19 eV. These steps are numerical, and only their sum is G₀W₀'s gap. The basis's effect was found by G₀W₀ from r²SCAN+U on a coarse mesh, with cutoffs of up to 400 eV, and carried to these states by a fit on their orbitals. The gap's numerical error is about ±0.13 eV, mostly from the basis. The error of the conduction bottoms' distance is about ±0.12 eV.", "With spin–orbit coupling and the spins along c, the gap is 2.14 eV, the two spins' conduction bottoms lie 0.27 eV apart and the lowest empty d level lies 1.10 eV above the bottom. The shifts are those of like states in self-consistent r²SCAN+U, at the edges' k-points and others near them in energy. That run has a U of 4 eV, starts from the collinear filling of the d orbitals, and tries no other.", "The remaining notes are on the crystal's structure and ground state.", "The gap depends on the magnetic order: on the k-points of the final runs in r²SCAN, an order with opposed spins at +2.3 meV per V has a gap about 0.3 eV wider than the given order's."]}, "run_times": {"this_property": ["Our DFT code, HSE06 single point (12 atoms, 4×4×4 k-mesh, spin-polarised): 23 s on 16 vCPUs (AMD EPYC)."]}}